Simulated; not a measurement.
{"formula": "Y2OSeF2", "space_group": "P6_3/m", "property": "spin–orbit splittings at the band edges", "method": {"name": "r²SCAN with spin–orbit coupling", "program": "dft", "known_error": "In our tests on 11 semiconductors with no atom heavier than tellurium, r²SCAN's split-off energies were typically 5% under the measured ones (in Carrier and Wei, arXiv:cond-mat/0403409), while its gaps are usually too narrow, and its spin splittings have had only one test against measurement (Sakano et al., arXiv:1205.3005)."}, "notes": ["The bands, and so the gap, were made self-consistent with spin–orbit coupling, with no atom moved.", "The crystal has an inversion, which with time reversal keeps every level twofold, so no band's spins are split.", "The remaining notes are on the crystal's structure and ground state.", "The gap in r²SCAN is typically 20 to 30% too narrow, by our tests."], "structure": {"cell": {"a": 13.343, "c": 3.725}, "sites": [["Y", "6h", 0.055, 0.289, 0.25], ["Y", "6h", 0.1166, 0.6026, 0.25], ["O", "6h", 0.4268, 0.0145, 0.25], ["Se", "6h", 0.4874, 0.2811, 0.25], ["F", "6h", 0.0664, 0.752, 0.25], ["F", "6h", 0.2078, 0.1064, 0.25]], "relaxed_in": "r²SCAN", "starting_structure": "a guess, made by putting other elements into another crystal's structure, and relaxing or resizing it with learned potentials"}, "values": {"r²SCAN_gap_without_the_coupling_eV": 3.35, "r²SCAN_gap_with_the_coupling_eV": 3.27, "valence_top_at": "Γ", "conduction_bottom_at": "Γ", "valence_spin_splitting_meV": 0, "valence_spin_splitting_coefficient_α_eV_Å": 0, "conduction_spin_splitting_meV": 0, "conduction_spin_splitting_coefficient_α_eV_Å": 0}, "ground_state": {"method": "r²SCAN", "program": "dft", "energy_above_hull_meV_per_atom": 0, "magnetic_order": "none"}, "notes_on_the_results": {"notes": ["Without the coupling, neither edge is a threefold level that lies clear of the other bands, so no split-off energy is given."]}, "run_times": {"this_property": ["r²SCAN+SOC single point with band energies (36 atoms, 24 k-points, with a search for the band edges over many further k-points): 39 s on 16 vCPUs (AMD EPYC)."]}}